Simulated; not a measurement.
{"formula": "RbAuH", "space_group": "Cmmm", "property": "orbital make-up of the electronic states", "method": {"name": "r²SCAN+rVV10, with Löwdin's projections of the states", "program": "our DFT code", "known_error": "In our tests on 61 crystals, our DFT code and VASP agreed within 0.05 eV on a centre and 1 point on a share nine times in ten, but another choice of orbitals often changes a share by 10 to 60% of itself, and typically moves a centre by 0.1 eV, or by 0.3 for an early metal's d and 0.7 for a metal's p."}, "notes": ["Our DFT code projects the states on free atoms' orbitals, made orthogonal by Löwdin's method, and our own script averages over energy, so counts and shares are approximate.", "A shell's centre is the mean energy of the middle 80% of its filled states, over all its element's atoms, and its marks are the means around their 10% and 90% points. Its count includes its share of the bonds, so a formally empty shell has one too.", "Energies are from the valence-band top, and states are counted down to −12 eV, or −17 for Rb 4p. A shell may have gaps between its marks, so its centre is a mean and needn't be a level. Weight in a distant band can pull a mark far out, and the centre too.", "The shares of the highest filled and the lowest empty state are means over any states that are degenerate with them. Those within 0.3 eV can differ, since a flatter band nearby can outweigh that state.", "These states are calculated without spin–orbit coupling, which would split Au 5d and Rb 4p."], "caution": "Some of these results are doubtful; see the notes after them.", "structure": {"cell": {"a": 8.377, "b": 8.582, "c": 3.934}, "sites": [["Rb", "4i", 0, 0.2074, 0], ["Au", "4h", 0.3434, 0, 0.5], ["H", "4h", 0.1429, 0, 0.5]], "relaxed_in": "r²SCAN+rVV10", "starting_structure": "a calculated one from the Alexandria database"}, "values": {"filled_shells": {"Rb 4p": {"electrons_per_atom": 6.0, "centre_eV": -11.57, "lower_mark_eV": -11.9, "upper_mark_eV": -11.3}, "Au 5d": {"electrons_per_atom": 9.8, "centre_eV": -3.27, "lower_mark_eV": -4.7, "upper_mark_eV": -2.5}, "H 1s": {"electrons_per_atom": 1.4, "centre_eV": -3.46, "lower_mark_eV": -6.4, "upper_mark_eV": -0.5}}, "shares_within_0.3_eV_of_the_valence_band_top_percent": {"H 1s": 57, "Au 5d": 6, "the rest": 38}, "shares_within_0.3_eV_of_the_conduction_band_bottom_percent": {"H 1s": 1, "Au 5d": 1, "the rest": 99}, "shares_of_the_highest_filled_state_percent": {"H 1s": 57, "Au 5d": 5, "the rest": 38}, "shares_of_the_lowest_empty_state_percent": {"the rest": 100}}, "ground_state": {"method": "r²SCAN+rVV10", "program": "our DFT code", "energy_above_hull_meV_per_atom": 42, "magnetic_order": "none"}, "notes_on_the_results": {"notes": ["The highest energy at which Rb 4p holds most of the states is −11.22 eV, and the next band begins 4.45 eV above that.", "The rest of the states lies in shells that aren't named, such as most elements' outer s, or in no orbital, as between the atoms. At the conduction-band bottom it is so large that the named shells are a poor description. Most metals' empty p shells aren't projected on, so their neighbours' counts and shares take in part of that weight.", "The remaining notes are on the crystal's structure and ground state.", "The crystal's relaxation began in space group P2/m with 6 atoms in the primitive cell, and ended within 0.03 Å of the higher symmetry of space group Cmmm.", "In r²SCAN+rVV10, a gap as narrow as this crystal's is often half the real one, or less."]}, "run_times": {"this_property": ["Our DFT code, r²SCAN+rVV10 single point with density of states (6 atoms, 200 k-points, 1,400-point k-mesh for the density of states): 25 s on 16 vCPUs (Intel Xeon)."]}}